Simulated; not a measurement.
{"formula": "Ca2P2Se6", "space_group": "P2_1/c", "property": "band gap under pressure", "method": {"name": "r²SCAN, from cells of slightly less and more volume with the shape and atoms relaxed, at 0 K", "program": "dft", "known_error": "In our tests of r²SCAN on nine mostly stiff crystals without moments, the gap's dE/d ln V was on average 1.0 eV from the measured one and its dE/dP 7 meV per GPa, though a soft crystal's error per GPa can be many times that."}, "notes": ["The remaining notes are on the crystal's structure and ground state.", "The gap in r²SCAN is typically 20 to 30% too narrow, by our tests."], "caution": "Some of these results are doubtful; see the notes after them.", "values": {"gap_slope_with_pressure_meV_per_GPa": -11.1, "gap_slope_with_log_volume_eV": 0.37, "least_direct_gap_slope_with_log_volume_eV": 0.04, "hydrostatic_bulk_modulus_GPa": 33.8}, "structure": {"cell": {"a": 6.897, "b": 7.575, "c": 11.697, "beta": 124.04}, "sites": [["Ca", "4e", 0.2145, 0.1154, 0.2529], ["P", "4e", 0.1289, 0.6064, 0.0636], ["Se", "4e", 0.0947, 0.1898, 0.9352], ["Se", "4e", 0.2737, 0.7011, 0.9493], ["Se", "4e", 0.3877, 0.0127, 0.7631]], "relaxed_in": "r²SCAN", "starting_structure": "a measured one from the Crystallography Open Database"}, "ground_state": {"method": "r²SCAN", "program": "dft", "energy_above_hull_meV_per_atom": 0, "band_gap_eV": 2.61, "magnetic_order": "none"}, "notes_on_the_results": {"notes": ["With 2% less and more volume (steps of 0.02 in ln V), and the shape and atoms relaxed, the pressure changes by +0.71 and −0.64 GPa, which is a bulk modulus of 33.8 GPa. Each 1% of volume changes a by 0.34%, b by 0.30% and c by 0.36%, and the angles too.", "The r²SCAN gap changes by −9 meV when squeezed and by +6 meV when stretched, so dE/d ln V is 0.37 eV and dE/dP is −11.1 meV per GPa.", "The least direct gap changes by −1 meV when squeezed and by 0 meV when stretched, so its dE/d ln V is 0.04 eV and its dE/dP is −1.3 meV per GPa.", "A slope of under 1 eV in the volume is within the method's error, so even its sign is unsure.", "The remaining notes are on the crystal's structure and ground state.", "Learned potentials relaxed some other structures of this formula and put them higher, and DFT didn't calculate them, so one may still be lower."]}, "run_times": {"this_property": ["r²SCAN relaxation in a fixed cell, 7 runs (20 atoms, 90 k-points): from 18 s (1 step) to 49 s (5 steps) on 16 vCPUs (AMD EPYC), summing to 4.3 min.", "r²SCAN single point with band energies, 3 runs (20 atoms, 24 k-points): from 13 s (bands at 44 k-points) to 15 s (bands at 41 k-points) on 16 vCPUs (AMD EPYC), summing to 43 s.", "Together these used 81 vCPU-minutes."]}}